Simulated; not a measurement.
{"material": "amorphous AlGaO₃ on GaAs", "family": "amorphous insulators on silicon, germanium and other cubic channels", "design": {"channel": "GaAs", "host": "Al", "guest": "Ga", "share": 0.5, "nitrogen": 0}, "what": "one cell of amorphous AlGaO₃", "formula": "Al25Ga25O75", "method": "Quenched from the melt with the learned potential PET-MAD, which also gave the vibrations, and relaxed with its cell in r²SCAN (our DFT code). The gap with vibrations is from one snapshot, so its difference from the gap at rest is noisy. A gap is at Γ. It passes over one filled level for every 20 anions, and up to as many empty ones that are spread over fewer than ten atoms. The optical permittivity is from r²SCAN in VASP.", "check_against_measurements": {"summary": "This method failed its check, against internal photoemission from one group on 12 channels and photoemission from seven groups on silicon. Between channels, a change in the insulator's conduction edge over the channel's valence edge was 0.68 eV off (root mean square), where 0.5 was allowed and predicting no change gives 0.70. A change of insulator was 0.69 eV off for electrons, against 0.64, and 0.87 for holes, against 0.92. Without silica, both were about twice as far off as predicting no change. Against internal photoemission, the conduction edges of insulators other than silica lay 0.5 eV too low on silicon, on average, and 0.5 eV too high on germanium. Barriers for holes were 0.7 eV too high on average, and Al₂O₃'s and HfO₂'s on silicon 0.9 to 2.3 eV too high. Nine of the alloy channels weren't compared, SiGe among them. The channel's gap, which the barrier for electrons subtracts, is unchecked, as are the density, the permittivity and the bonds.", "properties": {}}, "caveats": ["By our own rule, a cell is partly crystallised if its cations' strongest Bragg peak is over half a perfect crystal's. Glassy ones have 0.15 to 0.4 of it, and some lie between.", "The hybrid's gaps of these glasses can miss those of real films by about 2 eV either way. Silica's is 9.9 eV against a measured 8.9 (Afanas'ev and Stesmans, 2000)."], "quench_ps": 14.7, "partly_crystallised": false, "density_g_cm3": 3.503, "optical_permittivity_zz": 2.712, "gap_ev": {"r2scan": 3.258, "hse06": 4.384, "dielectric_dependent_pbe0": 6.306, "dielectric_dependent_pbe0_with_vibrations": 6.24}, "cations": {"Al": {"anions_around": 4.12, "median_bond_angstrom": 1.776}, "Ga": {"anions_around": 4.32, "median_bond_angstrom": 1.88}}, "largest_force_left_ev_angstrom": 0.044, "structure_from_learned_potential": {"lattice_angstrom": [[11.979, 0.0, 0.0], [0.0, 11.979, 0.0], [0.0, 0.0, 11.979]], "sites_fractional": [["Al", 0.5326, 0.1064, 0.3544], ["O", 0.6945, 0.2277, 0.8125], ["O", 0.623, 0.5742, 0.8127], ["O", 0.6214, 0.1132, 0.4734], ["Al", 0.5673, 0.6931, 0.7563], ["O", 0.0408, 0.7943, 0.2441], ["O", 0.7933, 0.2609, 0.5467], ["Al", 0.5424, 0.5835, 0.1731], ["O", 0.8392, 0.0567, 0.4294], ["Ga", 0.6542, 0.1292, 0.9188], ["Ga", 0.3147, 0.5846, 0.7198], ["O", 0.0495, 0.6936, 0.4603], ["O", 0.2418, 0.1816, 0.2417], ["Al", 0.5373, 0.2912, 0.1441], ["O", 0.1794, 0.3579, 0.8394], ["Ga", 0.1609, 0.942, 0.6058], ["O", 0.8517, 0.8352, 0.5506], ["O", 0.8588, 0.9039, 0.8082], ["O", 0.2417, 0.6498, 0.5987], ["O", 0.6314, 0.9875, 0.8444], ["O", 0.0519, 0.1204, 0.0967], ["Al", 0.9843, 0.0498, 0.4391], ["O", 0.1771, 0.9167, 0.045], ["Ga", 0.3342, 0.9202, 0.0361], ["O", 0.3957, 0.5914, 0.1778], ["Al", 0.9394, 0.2976, 0.5358], ["O", 0.6757, 0.4513, 0.3736], ["O", 0.732, 0.2305, 0.3067], ["Ga", 0.7874, 0.2488, 0.1588], ["O", 0.2508, 0.4303, 0.2136], ["Al", 0.7237, 0.9193, 0.7503], ["Ga", 0.9785, 0.6721, 0.3243], ["O", 0.8107, 0.1094, 0.9581], ["Al", 0.9717, 0.3944, 0.2827], ["Al", 0.1052, 0.8993, 0.3307], ["O", 0.3092, 0.51, 0.0058], ["Ga", 0.0586, 0.6554, 0.812], ["Al", 0.2531, 0.3892, 0.548], ["O", 0.931, 0.8908, 0.0604], ["O", 0.33, 0.4385, 0.6761], ["Al", 0.56, 0.9835, 0.5412], ["Ga", 0.0296, 0.374, 0.7916], ["Ga", 0.7034, 0.5848, 0.938], ["O", 0.4344, 0.6792, 0.6826], ["O", 0.0188, 0.6477, 0.6646], ["Al", 0.1513, 0.1579, 0.584], ["O", 0.2218, 0.0638, 0.5009], ["Al", 0.0959, 0.1548, 0.2306], ["O", 0.1332, 0.4633, 0.5211], ["Ga", 0.7501, 0.3349, 0.4166], ["O", 0.0473, 0.0398, 0.3067], ["O", 0.0567, 0.8652, 0.6938], ["O", 0.1686, 0.6705, 0.1015], ["O", 0.8976, 0.3549, 0.158], ["Ga", 0.0701, 0.8026, 0.0787], ["O", 0.627, 0.0332, 0.2618], ["Ga", 0.4908, 0.9281, 0.802], ["O", 0.3832, 0.2248, 0.8186], ["Al", 0.2933, 0.3132, 0.7561], ["O", 0.6125, 0.8637, 0.4634], ["O", 0.0298, 0.0402, 0.9043], ["O", 0.9815, 0.3467, 0.6591], ["Al", 0.3534, 0.7419, 0.5669], ["O", 0.3966, 0.7848, 0.0381], ["Al", 0.7593, 0.0832, 0.307], ["O", 0.9071, 0.3747, 0.4117], ["Ga", 0.7626, 0.1125, 0.5665], ["Al", 0.5947, 0.7764, 0.9929], ["O", 0.0243, 0.1774, 0.5055], ["O", 0.4468, 0.0136, 0.4292], ["O", 0.6039, 0.6528, 0.2853], ["O", 0.4756, 0.9419, 0.6542], ["O", 0.9367, 0.3065, 0.8967], ["O", 0.8363, 0.6428, 0.3316], ["O", 0.2456, 0.9061, 0.3248], ["O", 0.5216, 0.1179, 0.0014], ["O", 0.3981, 0.0116, 0.1468], ["O", 0.0801, 0.4469, 0.05], ["O", 0.0206, 0.5124, 0.8609], ["O", 0.74, 0.7439, 0.9421], ["O", 0.3765, 0.9821, 0.8921], ["Ga", 0.9288, 0.4236, 0.0074], ["Ga", 0.872, 0.8167, 0.9352], ["O", 0.6175, 0.8907, 0.0731], ["Ga", 0.1761, 0.4849, 0.9288], ["Ga", 0.9153, 0.0464, 0.0511], ["Ga", 0.986, 0.9993, 0.7623], ["O", 0.0783, 0.2923, 0.2888], ["O", 0.8415, 0.1005, 0.183], ["O", 0.8107, 0.5113, 0.0064], ["Ga", 0.9846, 0.7833, 0.5798], ["Ga", 0.7152, 0.783, 0.551], ["O", 0.2849, 0.8703, 0.5578], ["O", 0.6585, 0.6533, 0.494], ["O", 0.5253, 0.436, 0.164], ["O", 0.4792, 0.1942, 0.2473], ["O", 0.2133, 0.6129, 0.8335], ["O", 0.6696, 0.7865, 0.6996], ["O", 0.2242, 0.2696, 0.633], ["O", 0.6944, 0.9933, 0.6265], ["O", 0.395, 0.2935, 0.0885], ["Al", 0.353, 0.1593, 0.1505], ["Al", 0.3896, 0.1294, 0.9219], ["O", 0.0319, 0.5312, 0.2697], ["O", 0.6626, 0.2577, 0.0794], ["Ga", 0.5473, 0.734, 0.4056], ["O", 0.0496, 0.9192, 0.4762], ["Al", 0.3737, 0.4422, 0.1268], ["O", 0.4061, 0.7224, 0.4373], ["Al", 0.111, 0.5984, 0.5548], ["Al", 0.7119, 0.589, 0.3716], ["Ga", 0.8421, 0.2008, 0.8275], ["Al", 0.2277, 0.3179, 0.3064], ["O", 0.012, 0.7424, 0.9312], ["O", 0.8839, 0.1096, 0.7056], ["O", 0.3005, 0.3337, 0.426], ["O", 0.5231, 0.7872, 0.862], ["O", 0.2707, 0.1249, 0.0141], ["Al", 0.3113, 0.964, 0.4383], ["O", 0.1195, 0.0655, 0.6926], ["Ga", 0.3212, 0.6609, 0.0653], ["O", 0.5909, 0.6361, 0.0458], ["Ga", 0.5529, 0.0093, 0.1258], ["Al", 0.14, 0.0567, 0.9968], ["Ga", 0.1415, 0.5292, 0.1643]]}, "structure_after_r2scan": {"lattice_angstrom": [[12.116, -0.016, -0.281], [-0.016, 11.926, -0.062], [-0.281, -0.062, 11.874]], "sites_fractional": [["Al", 0.5306, 0.1035, 0.3567], ["O", 0.6898, 0.2297, 0.8135], ["O", 0.6261, 0.5744, 0.8123], ["O", 0.6171, 0.1166, 0.4796], ["Al", 0.5704, 0.6955, 0.7589], ["O", 0.0396, 0.7915, 0.2414], ["O", 0.7947, 0.2621, 0.5401], ["Al", 0.546, 0.5817, 0.171], ["O", 0.8341, 0.0547, 0.4281], ["Ga", 0.6497, 0.1429, 0.9289], ["Ga", 0.3155, 0.5897, 0.7267], ["O", 0.0503, 0.6957, 0.4561], ["O", 0.2456, 0.1805, 0.2443], ["Al", 0.5363, 0.287, 0.1423], ["O", 0.1754, 0.3546, 0.8382], ["Ga", 0.1592, 0.9424, 0.6087], ["O", 0.8515, 0.8346, 0.5461], ["O", 0.857, 0.9089, 0.8087], ["O", 0.2415, 0.6553, 0.6031], ["O", 0.6328, 0.9944, 0.8527], ["O", 0.0537, 0.1193, 0.1005], ["Al", 0.9779, 0.0479, 0.4369], ["O", 0.175, 0.9164, 0.0437], ["Ga", 0.3291, 0.9162, 0.031], ["O", 0.4017, 0.591, 0.1753], ["Al", 0.9379, 0.2971, 0.5301], ["O", 0.6773, 0.455, 0.3716], ["O", 0.73, 0.2292, 0.2956], ["Ga", 0.789, 0.2394, 0.1475], ["O", 0.2557, 0.4308, 0.2162], ["Al", 0.7191, 0.9257, 0.7573], ["Ga", 0.9768, 0.6689, 0.3181], ["O", 0.8127, 0.1246, 0.9678], ["Al", 0.9757, 0.3893, 0.279], ["Al", 0.1012, 0.8981, 0.3324], ["O", 0.3076, 0.5047, 0.0051], ["Ga", 0.0622, 0.6564, 0.8091], ["Al", 0.2573, 0.3919, 0.5479], ["O", 0.9356, 0.8913, 0.059], ["O", 0.3283, 0.442, 0.6837], ["Al", 0.5576, 0.9854, 0.5459], ["Ga", 0.0263, 0.3747, 0.7855], ["Ga", 0.709, 0.5811, 0.9401], ["O", 0.4346, 0.6821, 0.6884], ["O", 0.0225, 0.6467, 0.6589], ["Al", 0.1482, 0.1595, 0.5845], ["O", 0.2196, 0.0658, 0.5049], ["Al", 0.1008, 0.1528, 0.2368], ["O", 0.1433, 0.4688, 0.5068], ["Ga", 0.7506, 0.3352, 0.407], ["O", 0.0438, 0.0397, 0.3077], ["O", 0.055, 0.8664, 0.6945], ["O", 0.1688, 0.6668, 0.1035], ["O", 0.9017, 0.3431, 0.1519], ["Ga", 0.073, 0.8007, 0.0788], ["O", 0.6223, 0.0301, 0.2656], ["Ga", 0.4932, 0.9296, 0.8091], ["O", 0.3786, 0.2239, 0.8199], ["Al", 0.2895, 0.3158, 0.7587], ["O", 0.6063, 0.8647, 0.4676], ["O", 0.0253, 0.044, 0.9037], ["O", 0.9894, 0.3648, 0.6443], ["Al", 0.3528, 0.7445, 0.5704], ["O", 0.3853, 0.7796, 0.0261], ["Al", 0.7563, 0.0809, 0.3013], ["O", 0.9066, 0.3692, 0.4018], ["Ga", 0.7605, 0.1138, 0.5655], ["Al", 0.612, 0.7741, 0.9964], ["O", 0.0199, 0.1756, 0.5047], ["O", 0.4426, 0.016, 0.4319], ["O", 0.6026, 0.6564, 0.287], ["O", 0.4788, 0.9428, 0.6588], ["O", 0.9356, 0.3084, 0.8872], ["O", 0.8362, 0.6422, 0.329], ["O", 0.2394, 0.9093, 0.3274], ["O", 0.5157, 0.1151, 0.0034], ["O", 0.3961, 0.0074, 0.1461], ["O", 0.0822, 0.441, 0.0502], ["O", 0.0239, 0.5141, 0.8577], ["O", 0.7495, 0.7412, 0.9468], ["O", 0.3736, 0.9788, 0.8894], ["Ga", 0.9325, 0.4165, 0.0065], ["Ga", 0.8776, 0.8162, 0.9309], ["O", 0.6197, 0.8878, 0.0813], ["Ga", 0.1729, 0.4824, 0.9286], ["Ga", 0.9176, 0.0457, 0.0524], ["Ga", 0.9841, 0.0015, 0.7591], ["O", 0.086, 0.2925, 0.2923], ["O", 0.8389, 0.0916, 0.1825], ["O", 0.8168, 0.506, 0.0076], ["Ga", 0.9838, 0.782, 0.5755], ["Ga", 0.7148, 0.7894, 0.5562], ["O", 0.2829, 0.8729, 0.5615], ["O", 0.6628, 0.6555, 0.4968], ["O", 0.5278, 0.4331, 0.1616], ["O", 0.4808, 0.1927, 0.2474], ["O", 0.2142, 0.6155, 0.8368], ["O", 0.6703, 0.7898, 0.7044], ["O", 0.2214, 0.2738, 0.6306], ["O", 0.695, 0.9948, 0.6295], ["O", 0.3919, 0.2911, 0.0896], ["Al", 0.3518, 0.1568, 0.1516], ["Al", 0.3831, 0.1265, 0.9214], ["O", 0.0301, 0.5283, 0.2645], ["O", 0.6576, 0.2536, 0.0715], ["Ga", 0.5444, 0.7308, 0.4094], ["O", 0.046, 0.9189, 0.4759], ["Al", 0.3749, 0.4404, 0.1286], ["O", 0.4061, 0.7219, 0.4427], ["Al", 0.1139, 0.5999, 0.551], ["Al", 0.7139, 0.5934, 0.3731], ["Ga", 0.8358, 0.2, 0.8282], ["Al", 0.2348, 0.3189, 0.3094], ["O", 0.0143, 0.7423, 0.9283], ["O", 0.881, 0.1146, 0.7043], ["O", 0.3113, 0.3341, 0.4308], ["O", 0.5327, 0.7892, 0.8676], ["O", 0.2679, 0.1222, 0.0123], ["Al", 0.308, 0.9681, 0.4432], ["O", 0.1154, 0.0682, 0.6926], ["Ga", 0.3175, 0.6569, 0.0636], ["O", 0.6013, 0.6337, 0.0478], ["Ga", 0.5475, 0.0044, 0.1257], ["Al", 0.1365, 0.0569, 0.9987], ["Ga", 0.1429, 0.5268, 0.1673]]}, "run_times": ["r²SCAN and HSE06 on the channel's crystal in our DFT code (8 atoms): 46 s on 16 vCPUs (Intel Xeon).", "melt, quench and vibrations of the glass with PET-MAD, 6 runs (125 atoms): 2,563 to 3,198 s each on 4 vCPUs (AMD EPYC).", "r²SCAN relaxation of the glass in our DFT code, 6 runs (125 atoms): 83 to 258 s each on 16 vCPUs (AMD EPYC).", "levels of the glass in our DFT code, once with HSE06 and twice with dielectric-dependent PBE0, 6 runs (125 atoms): 264 to 330 s each on 16 vCPUs (AMD EPYC).", "melt and quench of the insulator on the channel with PET-MAD, 10 runs (255 atoms): 643 to 1,716 s each on 16 vCPUs (AMD EPYC, Intel Xeon).", "r²SCAN relaxation of the stack in our DFT code, 10 runs (255 atoms): 198 to 668 s each on 16 vCPUs (AMD EPYC, Intel Xeon)."]}